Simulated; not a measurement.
{"formula": "LaCu3Rh4O12", "space_group": "Im-3", "property": "band gap", "method": {"name": "HSE06, without phonons or spin–orbit coupling, but for the values that name the coupling", "program": "dft"}, "notes": ["HSE06's band edges were sought on its k-mesh, at points where the ground state's bands lie at or near their edges, and where its own levels pointed to a narrower gap. So a place that symmetry doesn't fix is usually taken from those bands, and is only rough.", "The change that spin–orbit coupling makes to the gap is from HSE06 made self-consistent with it.", "Coordinates of k are in the reciprocal axes of the conventional cell."], "structure": {"cell": {"a": 7.447}, "sites": [["La", "2a", 0, 0, 0], ["Cu", "6b", 0, 0.5, 0.5], ["Rh", "8c", 0.25, 0.25, 0.25], ["O", "24g", 0, 0.1667, 0.3114]], "relaxed_in": "r²SCAN", "starting_structure": "a calculated one from the Alexandria database"}, "values": {"band_gap_eV": 1.28, "gap_type": "indirect, but nearly direct", "valence_top_at": "Γ", "conduction_bottom_at": "near k = (0.4, 0, 0)", "least_direct_gap_eV": 1.29, "least_direct_gap_at": "Γ", "band_gap_with_spin_orbit_eV": 1.21, "gap_type_with_spin_orbit": "direct", "conduction_bottom_with_spin_orbit_at": "Γ", "least_direct_gap_with_spin_orbit_eV": 1.21}, "ground_state": {"method": "r²SCAN", "program": "dft", "energy_above_hull_meV_per_atom": 0, "band_gap_eV": 0.05, "magnetic_order": "none"}, "notes_on_the_results": {"on_the_method": {"known_error": "In our tests on 13 compounds of Ru, Rh or Os without moments, to which it gave under 2.3 eV, HSE06's gap was always wider than the measured one, by 0.35 eV on average."}}, "run_times": {"this_property": ["HSE06 single point with band energies (20 atoms, 5×5×5 k-mesh, bands at 4 k-points): 74 s on 16 vCPUs (AMD EPYC).", "r²SCAN+SOC single point with band energies (20 atoms, 5×5×5 k-mesh, with a search for the band edges over many further k-points): 19 s on 16 vCPUs (AMD EPYC).", "HSE06+SOC single point with band energies (20 atoms, 5×5×5 k-mesh, bands at 1 k-point): 6.7 min on 32 vCPUs (AMD EPYC).", "Together these used 4.0 vCPU-hours."]}}